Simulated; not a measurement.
{"formula": "SrAuScTe3", "space_group": "Pnma", "property": "effective masses", "method": {"name": "r²SCAN+rVV10 without spin–orbit coupling or phonons, as the bare bands' conductivity masses, averaged over each edge's carriers at 300 K", "program": "The DFT code and BoltzTraP2 26.3.1", "known_error": "In our tests against HSE06 with spin–orbit coupling, r²SCAN's mean masses were 8% off for the electrons of 12 semiconductors and 13% off for the holes of nine, which were mostly too light."}, "notes": ["A carrier's mass is the harmonic mean over directions.", "The distance to the next band is the least at one k-point, among the states within 0.1 eV of the edge.", "Spin–orbit coupling on its heavy atoms can change the masses markedly.", "The remaining notes are on the crystal's structure and ground state.", "Without spin–orbit coupling, a narrow gap in r²SCAN+rVV10 of a compound of Sb, Te, Hg or Tl can be too wide as well as too narrow.", "With spin–orbit coupling a gap in r²SCAN+rVV10 is usually too narrow, so it needn't be nearer the real one than the gap without."], "caution": "The crystal's structure or ground state is in some doubt; see the notes after the results.", "structure": {"cell": {"a": 14.193, "b": 4.269, "c": 11.351}, "sites": [["Sr", "4c", 0.2176, 0.25, 0.0547], ["Au", "4c", 0.4925, 0.25, 0.5879], ["Sc", "4c", 0.0105, 0.25, 0.3293], ["Te", "4c", 0.1039, 0.25, 0.5621], ["Te", "4c", 0.3556, 0.25, 0.762], ["Te", "4c", 0.3805, 0.25, 0.3663]], "relaxed_in": "r²SCAN+rVV10", "starting_structure": "a calculated one from the Open Quantum Materials Database"}, "values": {"electron_mass_mₑ": 0.93, "electron_masses_by_direction_mₑ": {"along b": 0.41, "along a": 1.8, "along c": 4.7}, "electron_density_of_states_mass_mₑ": 2.1, "effective_density_of_conduction_states_at_300_K_per_cm3": 7.4e+19, "conduction_bottom_at": "Γ", "distance_to_the_next_conduction_band_eV": 0.0, "hole_mass_mₑ": 0.4, "hole_masses_by_direction_mₑ": {"along b": 0.18, "along c": 0.81, "along a": 1.4}, "hole_density_of_states_mass_mₑ": 0.55, "effective_density_of_valence_states_at_300_K_per_cm3": 1e+19, "valence_top_at": "Γ", "distance_to_the_next_valence_band_eV": 0.07}, "ground_state": {"method": "r²SCAN+rVV10", "program": "dft", "energy_above_hull_meV_per_atom": 21, "magnetic_order": "none"}, "notes_on_the_results": {"notes": ["The remaining notes are on the crystal's structure and ground state.", "The ground state's band edges weren't searched for again with spin–orbit coupling, so its gap with that may be too wide."]}, "run_times": {"this_property": ["r²SCAN+rVV10 single point with band energies, 6 runs (24 atoms, 40 k-points): from 13 s (bands at 24 k-points) to 2.8 min (bands at 320 k-points) on 16 vCPUs, summing to 7.7 min.", "BoltzTraP2, band interpolation and Boltzmann transport (24 atoms, 8 bands, 479 irreducible k-points): 6 s on 4 vCPUs (Intel Xeon).", "Together these used 2.1 vCPU-hours."]}}